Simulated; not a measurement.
{"formula": "Cu5O2(SeO3)2Cl2", "space_group": "P2_1/c", "property": "band gap and magnetic moments under pressure", "method": {"name": "r²SCAN, from cells of slightly less and more volume with the shape and atoms relaxed, at 0 K", "program": "dft", "known_error": "In our tests of r²SCAN on nine mostly stiff crystals without moments, the gap's dE/d ln V was on average 1.0 eV from the measured one and its dE/dP 7 meV per GPa, though a soft crystal's error per GPa can be many times that, and those tests say nothing of a magnet's slopes."}, "notes": ["The remaining notes are on the crystal's structure and ground state.", "r²SCAN can choose the wrong magnetic order, or give one to a crystal that really has none."], "caution": "Some of these results are doubtful; see the notes after them.", "values": {"gap_slope_with_pressure_meV_per_GPa": 13.0, "gap_slope_with_log_volume_eV": -0.45, "least_direct_gap_slope_with_log_volume_eV": null, "log_moment_slope_with_log_volume": 0.02, "hydrostatic_bulk_modulus_GPa": 34.3}, "structure": {"cell": {"a": 5.46, "b": 8.142, "c": 11.06, "beta": 99.37}, "sites": [["Cu", "2a", 0, 0, 0], ["Cu", "4e", 0.4781, 0.0766, 0.8802], ["Cu", "4e", 0.4805, 0.2165, 0.6164], ["Se", "4e", 0.1388, 0.0891, 0.2866], ["Cl", "4e", 0.2799, 0.6556, 0.0241], ["O", "4e", 0.0748, 0.5636, 0.3404], ["O", "4e", 0.2877, 0.2345, 0.7514], ["O", "4e", 0.3271, 0.0992, 0.0264], ["O", "4e", 0.3543, 0.5591, 0.7619]], "relaxed_in": "r²SCAN", "starting_structure": "a measured one from the Crystallography Open Database"}, "ground_state": {"method": "r²SCAN", "program": "dft", "energy_above_hull_meV_per_atom": 0, "band_gap_eV": 1.09, "magnetic_order": "antiferromagnetic"}, "notes_on_the_results": {"notes": ["With 2% less and more volume (steps of 0.02 in ln V), and the shape and atoms relaxed, in the same magnetic order, the pressure changes by +0.72 and −0.65 GPa, which is a bulk modulus of 34.3 GPa. Each 1% of volume changes a by 0.11%, b by 0.80% and c by 0.12%, and the angles too.", "The r²SCAN gap changes by +5 meV when squeezed and by −13 meV when stretched, so dE/d ln V is −0.45 eV and dE/dP is 13.0 meV per GPa. The two sides differ, so that slope is rough.", "The least direct gap changes by +5 meV when squeezed and by −18 meV when stretched. Those make no single slope. The squeezed side alone gives a dE/d ln V of −0.26 eV and the stretched side −0.92, and neither counts as a result.", "The integral of the spin density's size, which is 0.27 μB per atom, changes by −0.03% when squeezed and by +0.04% when stretched, so d ln m/d ln V is 0.02.", "A slope of under 1 eV in the volume is within the method's error, so even its sign is unsure.", "The remaining notes are on the crystal's structure and ground state.", "Without a U, the gap in r²SCAN of a compound with moments on an open d shell can be several times too narrow."]}, "run_times": {"this_property": ["r²SCAN relaxation in a fixed cell, 7 runs (34 atoms, 90 k-points, spin-polarised): from 2.8 min (2 steps) to 6.0 min (6 steps) on 16 vCPUs, summing to 32 min.", "r²SCAN single point with band energies, 3 runs (34 atoms, 90 k-points, spin-polarised): from 2.3 min (bands at 37 k-points) to 3.1 min (bands at 38 k-points) on 16 vCPUs (Intel Xeon), summing to 8.1 min.", "Together these used 11 vCPU-hours."]}}